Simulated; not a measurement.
{"property": "capture of carriers at a defect's level", "host": "bixbyite In₂O₃", "formula": "In2O3", "space_group": "Ia-3", "defect": "Ti on a site of In next to Zn on a site of In", "symbol": "Ti_In–Zn_In", "level": "(+2/+1)", "lies_on": "site 2 of In's 2 kinds (6 O at a mean 2.19 Å in the crystal) and site 2 of In's 2 kinds (6 O at a mean 2.19 Å in the crystal)", "series": ["Capture at the levels of Ti_In–Zn_In in bixbyite In₂O₃", "Capture at the (+2/+1) level of Ti_In in bixbyite In₂O₃, alone and with a neighbouring defect", "Capture at the (+2/+1) level of Zn_In in bixbyite In₂O₃, alone and with a neighbouring defect"], "method": "Every value is calculated by DFT, and not measured, in our plane-wave PAW DFT code. Each is under its method's name: the screened hybrid HSE06; DD-r²SCAN, which is r²SCAN with a share of 1/ε∞ = 0.232 of unscreened exact exchange; the middle-range hybrid HISS; or plain r²SCAN, whose gap is too narrow. The cell has 160 sites, on r²SCAN's lattice, with one mean-value k-point and smooth cutoffs centred on 510 eV (HSE06 and HISS) and 540 eV (DD-r²SCAN and r²SCAN). Each charge's start came from a search of many sites, shapes and spins in r²SCAN and HSE06, on an earlier build. HSE06 relaxed those starts. To find two states that a downhill path joins, one charge's structure is then given the other charge and relaxed. Each method relaxed both states at those spins, and followed each along the line through the minima, with closed shells kept unpolarised. Lower electronic states were searched for at both minima's structures, and not at the other points. The points take a looser SCF tolerance than the default, which moved a test's energy by under 0.2 meV. Where the carrier leaves its orbital on the defect, the difference of the two curves is extended as a straight line. Levels have Kumagai and Oba's correction (Phys. Rev. B 89, 195205), and count from that method's own band edges. The ions beyond the cell are added, as a second vibration that a point charge displaces, to the relaxation energies, Huang–Rhys factors, light, barriers and cross-sections. Cross-sections follow Alkauskas, Yan and Van de Walle (Phys. Rev. B 90, 075202), on each method's anharmonic curves. All take HSE06's electron–phonon coupling with the bands within 26 meV of the edge, uncorrected for the cell's charge, and a point charge's Sommerfeld factor at HSE06's harmonic mean mass. That analysis is by our own code. There is no spin–orbit coupling, dispersion term, vibrational entropy or narrowing of the gap by vibrations.", "lab_check": {"result": "This kind missed most of the marks that were set before it was compared with measurements. Only its levels passed. The figures are HSE06's, mostly for Si, Ge and GaN, and no gate oxide or silicon nitride was checked.", "levels": "Passed in HSE06 and DD-r²SCAN, and missed in the other two. 55 of 57 were found, and missed by 0.13 eV on average (10% of the gap), and by up to 0.67. DD-r²SCAN's missed by 0.13, HISS's by 0.18 and r²SCAN's by 0.28. Differences within a host missed by 0.14 eV, which is 90% of their mean size, though those over 0.2 eV had the right sign in 93% of pairs. The only three in oxides (Ga₂O₃ and ZnO) were all about 0.4 eV too shallow (34 to 71% of their depth). HSE06's gaps of GaN and AlN are 8% too narrow, and the other hybrids' 5 to 16% too wide. Oxides' gaps may be further off.", "relaxation_energies": "Missed. 20 were too large by 0.17 eV on average (53% of the measured mean), as an offset and not a factor, and the other hybrids' were larger still. In GaN about 0.07 eV of that comes from how the measured ones are defined. Changes within a host were good to 28%, and those over 0.1 eV had the right sign in 96% of pairs. Ten phonon energies were 37% too low, largely as they leave out the ions beyond the cell.", "light": "Missed. All 16 energies were too low, by 0.45 eV on average (17%; DD-r²SCAN's missed by 12% and HISS's by 11%) and by up to 1.3 in ZnO, though changes over 0.2 eV within a host all had the right sign. Ten widths in GaN were within 11% on average, but their order was unreliable.", "cross_sections": "Missed badly. 30 of 44 got a value. The 16 that release under three times their relaxation energy were off by a median factor of 10, and by up to 10⁵. The other 14 were off by a median factor of about 6,000, and by up to 10¹⁰ or more, nearly all too low, as were all 7 at attractive centres.", "barriers": "Missed. The cross-sections' own had a value for only 11, which missed by 0.02 eV on average, or as much as their size. Of the 16 classical barriers on the curves, 8 were under 0.1 eV, and the rest were 0.12 to 2.3 eV. So a high barrier or a small cross-section here doesn't show that the real capture is slow."}, "known_error": "A random sample, of 69 levels of 25 defects, was repeated in HSE06 in a cell about twice as large, at one k-point. In gaps over 2 eV the levels moved by 0.3% of the gap on average, the relaxation energies by 1.5% of their mean and the barriers by 5% of theirs. In narrower gaps those were 1.3%, 7% and 27%, the last mostly in a few cases. Cross-sections typically moved under twofold, but at worst by over 10⁵ (in Ge). By the later, fuller set of those repeats, about one in nine distances between the minima, and one in seven Huang–Rhys factors, moved by 10% or more. Searching 26 crossings in all coordinates changed their barriers by about 20% of their mean, and lowered 5 by over 0.1 eV. In a small cell, VASP's HSE06 repeated 172 sums of the two relaxation energies to 0.3% of their mean in the wider gaps, and to 0.5% in the narrower. In one more it ended in another electronic state, and was 55% higher. A barrier that rests on an extended curve is rough. Searching 61 defects again, with three times the random moves, found a lower state at 7 of their 183 stable charges (4%).", "definitions": "Q is the mass-weighted distance along the straight line from the higher charge's minimum (x = 0) to the lower's (x = 1). A charge's relaxation energy is its energy at the other's structure above its own minimum. Its phonon energy is from the cell's curvature along Q about that minimum, and its Huang–Rhys factor counts the phonons in its relaxation. A barrier on the curves is the least classical energy at which the two states meet, with the carrier at its band's edge. Tunnelling or a crossing off the line can make a real activation energy far lower, and a repulsive centre's field adds to it. Marcus's is (released − λ)²/4λ, for the mean relaxation energy λ, where the two are within twofold. A capture is inverted if it releases more than the final charge's relaxation energy. Light's energies are vertical ones, between the level and that band's edge. They're given where they lie in the gap and both charges keep the carrier on the defect, and don't show that it glows. A width is at half height, for a Gaussian. It takes one vibration along the line for all those in the cell, and so is narrower than they would give wherever soft and stiff ones both take part. A cross-section is for direct capture by many phonons alone, into one final structure, and is the coefficient over √(3kT/m), with the density-of-states mass. It leaves out capture through excited or hydrogen-like states, other vibrations, Auger capture and light, so a real one can be far larger. The carrier is taken to be in its band, though many oxides trap holes by themselves. A host's atom between the sites, with an empty site beside it, has sometimes just swung aside by about 1 Å, with its bonds whole. A small v is a vacancy.", "notes_with_values_in_HSE06_unless_they_name_another_method": ["In this host HSE06 traps a hole with no defect, about 0.12 eV from its band's edge. So a defect binds one only by as much as its level is deeper than that.", "Some of these results are doubtful; see the notes after them."], "band_gap_eV": {"HSE06": 2.6, "DD-r²SCAN": 3.52, "HISS": 3.55, "r²SCAN": 1.67}, "level_above_valence_band_eV": {"HSE06": 0.27, "DD-r²SCAN": 0.82, "HISS": 0.77, "r²SCAN": -0.32}, "distance_between_the_minima_u½Å": {"HSE06": 3.13, "DD-r²SCAN": 3.31, "HISS": 3.46, "r²SCAN": 1.94}, "longest_move_of_an_atom_Å": {"HSE06": 0.26, "DD-r²SCAN": 0.27, "HISS": 0.28, "r²SCAN": 0.14}, "part_of_each_relaxation_energy_from_ions_beyond_the_cell_eV": 0.22, "states": [{"charge": 2, "net_spin_μB": 2, "structure_in_HSE06": "One Ti lies on a 6-fold site of In, with 6 O at 1.89 to 2.19 Å. One Zn lies on a 6-fold site of In, with 5 O at 1.97 to 2.54 Å. Those two atoms are 3.49 Å apart.", "relaxation_is_a_rough_one_from_an_extended_curve_in": "HSE06 and r²SCAN", "relaxation_energy_eV": {"HSE06": 0.75, "DD-r²SCAN": 0.91, "HISS": 1.11, "r²SCAN": 0.42}, "phonon_energy_meV": {"HSE06": 25, "DD-r²SCAN": 27, "HISS": 28, "r²SCAN": 24}, "Huang_Rhys_factor": {"HSE06": 25.0, "DD-r²SCAN": 29.0, "HISS": 35.0, "r²SCAN": 11.0}}, {"charge": 1, "net_spin_μB": 1, "structure_in_HSE06": "One Ti lies on a 6-fold site of In, with 6 O at 1.90 to 2.18 Å. One Zn lies on a 6-fold site of In, with 5 O at 1.99 to 2.17 Å. Those two atoms are 3.61 Å apart.", "relaxation_energy_eV": {"HSE06": 1.13, "DD-r²SCAN": 1.27, "HISS": 1.37, "r²SCAN": 0.52}, "phonon_energy_meV": {"HSE06": 31, "DD-r²SCAN": 31, "HISS": 31, "r²SCAN": 33}, "Huang_Rhys_factor": {"HSE06": 33.0, "DD-r²SCAN": 37.0, "HISS": 41.0, "r²SCAN": 12.0}}], "electron_capture": {"reaction": "Ti_In–Zn_In(+2) + e⁻ → Ti_In–Zn_In(+1)", "centre": "attractive", "energy_released_eV": {"HSE06": 2.33, "DD-r²SCAN": 2.7, "HISS": 2.78, "r²SCAN": 1.99}, "barrier_rests_on_an_extended_curve_in": "HSE06, DD-r²SCAN and HISS", "Marcus's_barrier_eV": {"HSE06": 0.51, "DD-r²SCAN": 0.59, "HISS": 0.48, "r²SCAN": 1.25}, "emitted_light_eV": {"HSE06": 1.2, "DD-r²SCAN": 1.43, "HISS": 1.41, "r²SCAN": 1.47}, "its_width_at_0_K_eV": {"DD-r²SCAN": 0.49, "HISS": 0.5, "r²SCAN": 0.33}, "no_cross_section": "No usable electron–phonon coupling was obtained."}, "hole_capture": {"reaction": "Ti_In–Zn_In(+1) + h⁺ → Ti_In–Zn_In(+2)", "centre": "repulsive", "energy_released_eV": {"HSE06": 0.27, "DD-r²SCAN": 0.82, "HISS": 0.77, "r²SCAN": -0.32}, "barrier_rests_on_an_extended_curve_in": "DD-r²SCAN and HISS", "barrier_on_the_curves_eV": {"DD-r²SCAN": 0.01, "HISS": 0.04}, "Marcus's_barrier_eV": {"HSE06": 0.12, "DD-r²SCAN": 0.02, "HISS": 0.04, "r²SCAN": 0.33}, "absorbed_light_that_frees_the_carrier_eV": {"HSE06": 1.4, "DD-r²SCAN": 2.09, "HISS": 2.14, "r²SCAN": 0.2}, "no_cross_section": "No usable electron–phonon coupling was obtained."}, "agreement_between_methods": {"the_level_lies": {"in the gap's lower half": "HSE06, DD-r²SCAN and HISS", "outside the gap": "r²SCAN"}, "the_lower_barrier_on_the_curves_is": {"the hole's": "HSE06, DD-r²SCAN, HISS and r²SCAN"}, "the_electron's_capture_is": {"inverted": "HSE06, DD-r²SCAN, HISS and r²SCAN"}, "the_hole's_capture_is": {"not inverted": "HSE06, DD-r²SCAN, HISS and r²SCAN"}, "range_of_λ_among_the_hybrids_as_percent_of_its_mean": 27}, "atoms_in_HSE06": {"orbital_that_takes_the_carrier": "By Löwdin's projections at x = 0.5 and one k-point, which can make like atoms differ, it has 60% on O10 (mostly p), 9% on O11 (mostly p) and 5% on O4 (mostly p), and 4% on the half of the atoms that is furthest from the defect.", "bonds_and_near_distances_that_change_most_Å_from_+2_to_+1": ["O10–Zn1 2.588 → 2.156", "O5–Zn1 1.989 → 2.102", "O10–In2 2.262 → 2.152", "In1–O10 2.267 → 2.167", "In4–O7 2.243 → 2.154", "O11–In5 2.301 → 2.222"], "columns": "atom | place at x = 0, in Å from the defect's middle | move to x = 1, in Å | moments at x = 0 and 1, in μB | Bader charges likewise", "nearest_atoms": ["Ti1 | 1.14 1.31 -0.15 | -0.02 -0.02 0.01 | -0.02 -0.02 | 2.42 2.42", "Zn1 | -1.14 -1.31 0.15 | -0.11 -0.09 0.10 | 0.02 0.01 | 1.36 1.37", "O1 | 2.51 0.40 -1.09 | -0.01 -0.01 0.00 | 0.00 0.00 | -1.28 -1.29", "O2 | 0.45 2.47 -1.48 | -0.02 -0.01 0.00 | 0.00 0.00 | -1.28 -1.29", "O3 | 2.48 2.11 0.97 | 0.00 -0.01 0.01 | 0.02 0.02 | -1.28 -1.29", "O4 | -2.13 -2.44 -1.13 | 0.02 0.02 -0.10 | 0.04 0.00 | -1.29 -1.31", "O5 | -0.07 -0.09 -1.01 | -0.02 -0.02 0.07 | 0.14 0.20 | -1.24 -1.20", "O6 | 0.61 0.06 1.37 | -0.02 -0.01 -0.01 | 0.73 0.70 | -0.85 -0.87", "O7 | 0.09 -2.73 1.09 | 0.10 -0.05 0.01 | 0.04 0.01 | -1.28 -1.29", "O8 | -2.39 0.11 1.07 | -0.04 0.11 0.01 | 0.03 0.00 | -1.28 -1.30", "O9 | -0.14 2.58 1.10 | 0.01 0.01 0.00 | 0.00 0.00 | -1.31 -1.32", "O10 | -2.77 -2.63 1.67 | 0.20 0.10 -0.14 | 0.76 0.00 | -0.83 -1.31", "In1 | -3.37 -3.92 -0.09 | 0.04 0.09 0.07 | 0.00 0.00 | 1.98 1.97", "In2 | -1.10 -3.89 2.51 | -0.05 0.07 -0.02 | 0.00 0.00 | 1.98 1.98", "In3 | -3.69 -0.88 2.55 | 0.04 -0.11 -0.05 | 0.00 0.00 | 1.98 1.97", "In4 | 1.70 -3.82 -0.02 | 0.01 -0.01 0.01 | 0.00 0.00 | 1.97 1.97", "O11 | -4.74 -2.52 3.44 | -0.06 0.01 0.05 | 0.10 0.00 | -1.27 -1.31", "In5 | -6.22 -1.31 4.72 | 0.01 0.00 -0.01 | 0.00 0.00 | 1.97 1.97"]}, "curves_in_HSE06": {"columns": "x | Q in u½Å | the cell's energy in eV above its own minimum, of Ti_In–Zn_In(+2) | of Ti_In–Zn_In(+1). Brackets mark a point that the curve leaves out, as one charge's electrons are changing their state there or before it, and a dash one that wasn't obtained.", "points": ["-1.74 | -5.45 | 2.605 | (3.609)", "-1.29 | -4.05 | 1.406 | (2.370)", "-0.87 | -2.71 | 0.613 | (1.550)", "-0.46 | -1.44 | 0.167 | (1.089)", "0.00 | 0.00 | 0.000 | (0.905)", "0.25 | 0.78 | 0.042 | 0.547", "0.50 | 1.57 | 0.156 | 0.252", "0.75 | 2.35 | 0.308 | 0.066", "1.00 | 3.13 | (0.465) | 0.000", "1.37 | 4.29 | (0.743) | 0.166", "1.69 | 5.29 | – | 0.644", "1.97 | 6.19 | – | 1.459", "2.23 | 7.00 | – | 2.678"]}, "host_crystal": {"primitive_cell_Å": ["5.0785 5.0785 5.0785", "5.0785 -5.0785 -5.0785", "-5.0785 5.0785 -5.0785"], "supercell_matrix": [[-1, 1, 0], [-1, -1, -2], [-1, -2, -1]], "nearest_image_Å": 14.4, "means_over_directions_in_r²SCAN": {"optical_permittivity": 4.31, "static_permittivity": 10.5, "mean_longitudinal_optical_phonon_meV": 70}, "masses_of_one_band_and_valley_in_HSE06": {"electron": {"density_of_states": 0.22, "harmonic_mean": 0.22}, "hole": {"density_of_states": 5.0, "harmonic_mean": 4.4}}}, "notes_on_the_results": {"notes_with_values_in_HSE06_unless_they_name_another_method": ["The search for starts, in HSE06 or r²SCAN, met a state well under its own lowest Ti_In–Zn_In(+2), at this charge or another, in which the host had rearranged further or another defect had formed. That state wasn't taken as a start.", "In r²SCAN the search's lowest Ti_In–Zn_In(+2) had a net spin of 0 μB, but that method's values here are at HSE06's spin.", "This Ti_In–Zn_In(+1) lies 0.04 eV above the lowest that was found at that charge. The level between the two charges' lowest states is at 0.24 eV from the valence band's edge.", "The search for starts, in HSE06 or r²SCAN, met a state well under its own lowest Ti_In–Zn_In(+1), at this charge or another, in which the host had rearranged further or another defect had formed. That state wasn't taken as a start.", "In the search for starts this pair at +2 lay above its separated parts at every Fermi level, so there it isn't bound, and would last only while they can't move.", "In HSE06 the carrier changes its orbital on the defect between the minima. The curves keep to one orbital, so barriers beyond that change are less sure.", "In DD-r²SCAN and HISS the curves leave out one or more points at or between the minima, from where the energy or slope breaks from their trend, so barriers beyond that are less sure.", "In r²SCAN an atom ended over 0.25 Å from its start, so the values are for another structure than HSE06's.", "In r²SCAN the level lies outside the gap, so one of the two charges would give up its carrier to a band.", "With no defect, this host traps two holes in HSE06 as an O–O bond, and this level is little deeper than that, if at all. "]}, "run_times": ["HSE06 relaxation and search for lower electronic states in our DFT code, 3 runs (160 atoms): 38 to 47 s each on one H100.", "HSE06 in our DFT code: both charges' relaxations, the points of both curves, and the searches for lower electronic states (160 atoms): 326 s on one H100.", "HSE06 relaxation of the perfect supercell, and band edges in the primitive cell, in our DFT code (160 atoms): 18 s on one H200.", "HSE06 electron–phonon couplings with the band edges in our DFT code (160 atoms): 320 s on one H100.", "DD-r²SCAN in our DFT code: both charges' relaxations, the points of both curves, and the searches for lower electronic states (160 atoms): 394 s on one H100.", "DD-r²SCAN relaxation of the perfect supercell, and band edges in the primitive cell, in our DFT code (160 atoms): 17 s on one H100.", "HISS in our DFT code: both charges' relaxations, the points of both curves, and the searches for lower electronic states (160 atoms): 400 s on one H100.", "HISS relaxation of the perfect supercell, and band edges in the primitive cell, in our DFT code (160 atoms): 38 s on one H200.", "r²SCAN in our DFT code: both charges' relaxations, the points of both curves, and the searches for lower electronic states (160 atoms): 1,761 s on 32 vCPUs (AMD EPYC 9755).", "r²SCAN relaxation of the perfect supercell, and band edges in the primitive cell, in our DFT code (160 atoms): 28 s on 32 vCPUs (AMD EPYC)."]}